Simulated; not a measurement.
{"series": "Ions by the loss of NH3 from Al(NH3)X, in the gas", "what_changes": "the ligand X", "about": "These values are gathered from the members' own records, and the series may have further members that aren't given here. A pair of members is compared in the methods that have both. The methods disagree on it if two put it in opposite orders, each by more than any stated margin, and it's otherwise too close to tell if one is within that margin. Signs are counted likewise. A percentage is null where the mean size is within the margin. Agreement between methods doesn't show that they're right.", "quantities": [{"quantity": "the threshold at 0 K of dissociative ionisation, in eV", "methods_and_checks": ["A threshold is the least energy that an electron has to bring for the parts at rest, with no barrier or resonance calculated, and a negative one means that the step gives out energy. Single points in PySCF, in a triple-zeta basis with diffuse functions (quadruple zeta for CCSD(T)), on ωB97X-D3(BJ) structures, with a shared spin–orbit shift and, unless the value is vertical, zero-point energy. A member may never have been made. Each ion has the lowest form that any start reached. Other isomers weren't searched for, and may lie lower. The check that follows covers only the members that are marked as within it. On 16 measured thresholds of dissociative ionisation (of halomethanes, three hydrides and three carbonyls), ωB97M-V is off by a mean of 0.25 eV (2.1%), which passes the limit of 3% that was set beforehand, as do its trends."], "members": [{"member": "e⁻ + AlH(NH3) → AlH⁺ + NH3 + 2 e⁻ (X = H)", "ωB97M-V": 8.69, "PBE0-D3(BJ)": 8.71, "r²SCAN-D4": 8.62, "B2GP-PLYP-D3(BJ)": 8.6, "CCSD(T)": 8.8}, {"member": "e⁻ + AlMe(NH3) → AlMe⁺ + NH3 + 2 e⁻ (X = Me)", "ωB97M-V": 8.12, "PBE0-D3(BJ)": 8.11, "r²SCAN-D4": 8.04, "B2GP-PLYP-D3(BJ)": 8.07, "CCSD(T)": 8.26}, {"member": "e⁻ + AlCl(NH3) → AlCl⁺ + NH3 + 2 e⁻ (X = Cl)", "ωB97M-V": 9.71, "PBE0-D3(BJ)": 9.64, "r²SCAN-D4": 9.48, "B2GP-PLYP-D3(BJ)": 9.56, "CCSD(T)": 9.68}], "agreement": {"margin": 0.05, "all methods": {"on_each_member's_sign": {"agree": 3, "disagree": 0}, "on_each_pair's_order": {"agree": 3, "disagree": 0}}, "PBE0-D3(BJ) against ωB97M-V": {"on_each_member's_sign": {"agree": 3, "disagree": 0}, "on_each_pair's_order": {"agree": 3, "disagree": 0}, "mean_difference": -0.02, "mean_absolute_difference_as_percent_of_the_mean_size": 0.4, "mean_absolute_difference_in_changes_between_members_as_percent_of_their_mean_size": 5.7}, "r²SCAN-D4 against ωB97M-V": {"on_each_member's_sign": {"agree": 3, "disagree": 0}, "on_each_pair's_order": {"agree": 3, "disagree": 0}, "mean_difference": -0.127, "mean_absolute_difference_as_percent_of_the_mean_size": 1.4, "mean_absolute_difference_in_changes_between_members_as_percent_of_their_mean_size": 10.1}, "B2GP-PLYP-D3(BJ) against ωB97M-V": {"on_each_member's_sign": {"agree": 3, "disagree": 0}, "on_each_pair's_order": {"agree": 3, "disagree": 0}, "mean_difference": -0.0967, "mean_absolute_difference_as_percent_of_the_mean_size": 1.1, "mean_absolute_difference_in_changes_between_members_as_percent_of_their_mean_size": 6.3}, "CCSD(T) against ωB97M-V": {"on_each_member's_sign": {"agree": 3, "disagree": 0}, "on_each_pair's_order": {"agree": 3, "disagree": 0}, "mean_difference": 0.0733, "mean_absolute_difference_as_percent_of_the_mean_size": 1.1, "mean_absolute_difference_in_changes_between_members_as_percent_of_their_mean_size": 10.7}}}, {"quantity": "the threshold at 0 K of dissociative attachment, with the electron on what remains, in eV", "methods_and_checks": ["A threshold is the least energy that an electron has to bring for the parts at rest, with no barrier or resonance calculated, and a negative one means that the step gives out energy. Single points in PySCF, in a triple-zeta basis with diffuse functions (quadruple zeta for CCSD(T)), on ωB97X-D3(BJ) structures, with a shared spin–orbit shift and, unless the value is vertical, zero-point energy. A member may never have been made. Each ion has the lowest form that any start reached. Other isomers weren't searched for, and may lie lower. Thresholds of attachment aren't checked against measurements."], "members": [{"member": "e⁻ + AlH(NH3) → AlH⁻ + NH3 (X = H)", "ωB97M-V": 0.43, "PBE0-D3(BJ)": 0.26, "r²SCAN-D4": 0.18, "B2GP-PLYP-D3(BJ)": 0.38, "CCSD(T)": 0.31}, {"member": "e⁻ + AlCl(NH3) → AlCl⁻ + NH3 (X = Cl)", "ωB97M-V": 0.41, "PBE0-D3(BJ)": 0.23, "r²SCAN-D4": 0.19, "B2GP-PLYP-D3(BJ)": 0.34, "CCSD(T)": 0.29}], "agreement": {"margin": 0.05, "all methods": {"on_each_member's_sign": {"agree": 2, "disagree": 0}, "on_each_pair's_order": {"agree": 0, "disagree": 0, "too_close_to_tell": 1}}, "PBE0-D3(BJ) against ωB97M-V": {"on_each_member's_sign": {"agree": 2, "disagree": 0}, "on_each_pair's_order": {"agree": 0, "disagree": 0, "too_close_to_tell": 1}, "mean_difference": -0.175, "mean_absolute_difference_as_percent_of_the_mean_size": 41.7, "mean_absolute_difference_in_changes_between_members_as_percent_of_their_mean_size": null}, "r²SCAN-D4 against ωB97M-V": {"on_each_member's_sign": {"agree": 2, "disagree": 0}, "on_each_pair's_order": {"agree": 0, "disagree": 0, "too_close_to_tell": 1}, "mean_difference": -0.235, "mean_absolute_difference_as_percent_of_the_mean_size": 56.0, "mean_absolute_difference_in_changes_between_members_as_percent_of_their_mean_size": null}, "B2GP-PLYP-D3(BJ) against ωB97M-V": {"on_each_member's_sign": {"agree": 2, "disagree": 0}, "on_each_pair's_order": {"agree": 0, "disagree": 0, "too_close_to_tell": 1}, "mean_difference": -0.06, "mean_absolute_difference_as_percent_of_the_mean_size": 14.3, "mean_absolute_difference_in_changes_between_members_as_percent_of_their_mean_size": null}, "CCSD(T) against ωB97M-V": {"on_each_member's_sign": {"agree": 2, "disagree": 0}, "on_each_pair's_order": {"agree": 0, "disagree": 0, "too_close_to_tell": 1}, "mean_difference": -0.12, "mean_absolute_difference_as_percent_of_the_mean_size": 28.6, "mean_absolute_difference_in_changes_between_members_as_percent_of_their_mean_size": null}}}]}